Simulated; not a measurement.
{"formula": "Mg4AuZn3", "space_group": "R-3m", "property": "Bader charges", "method": {"name": "r²SCAN, with Bader's analysis of the density", "program": "our DFT code", "known_error": "In our tests on over 100 crystals, our DFT code's and VASP's mean charges of an element differed by 0.01 e in the median, and by about 0.3 e at most, in perchlorates, where our DFT code's match a calculation with all the electrons."}, "notes": ["Sites are numbered by element in the order of the structure's list, and are given only where an element's atoms differ by 0.05 e or more.", "A Bader charge is not an oxidation state: in a salt it's usually smaller, and in an alloy it also counts how the atoms share the space.", "Our own script averages the atoms' charges, and gives any maximum of the density on a bond between two like atoms of a non-metal or metalloid to those atoms.", "Electrons between the atoms, as in an electride, count as an atom's unless the density has a maximum there.", "The values leave out spin–orbit coupling."], "values": {"mean_charges_e": {"Mg": 1.57, "Au": -2.39, "Zn": -1.29}, "charges_of_unlike_sites_e": {"Zn1": -1.44, "Zn2": -1.22}, "mean_basin_volumes_Å3": {"Mg": 6.1, "Au": 34.9, "Zn": 26.4}}, "structure": {"cell": {"a": 4.612, "c": 22.564}, "sites": [["Mg", "6c", 0, 0, 0.1236], ["Mg", "6c", 0, 0, 0.3737], ["Au", "3a", 0, 0, 0], ["Zn", "3b", 0, 0, 0.5], ["Zn", "6c", 0, 0, 0.2472]], "relaxed_in": "r²SCAN", "starting_structure": "a calculated one from the Alexandria database"}, "ground_state": {"method": "r²SCAN", "program": "our DFT code", "energy_above_hull_meV_per_atom": 78, "magnetic_order": "none"}, "run_times": {"this_property": ["Our DFT code, r²SCAN single point with Bader charges (8 atoms, 864 k-points): 28 s on 4 vCPUs (Intel Xeon)."]}}